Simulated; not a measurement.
{"formula": "LaInGaSn", "space_group": "Pmmm", "property": "plasma frequency and Fermi velocity", "method": {"name": "r²SCAN", "program": "The DFT code and BoltzTraP2 26.3.1", "known_error": "In our tests on 28 metals, its plasma frequencies missed the measured ones by 13% in the median and were mostly too high, most of all in the magnets Fe and FeSn, at 1.7 and 2.6 times the measured."}, "notes": ["BoltzTraP2 interpolated the bands from 2210 irreducible k-points. The sums over the Fermi surface are at 300 K, without spin–orbit coupling. The plasma frequency is Drude's, unscreened. All electrons are taken to have one mean free path λ, which isn't calculated. Correlations that make electrons heavier are left out."], "structure": {"cell": {"a": 4.523, "b": 4.647, "c": 4.872}, "sites": [["La", "1a", 0, 0, 0], ["In", "1g", 0, 0.5, 0.5], ["Ga", "1f", 0.5, 0.5, 0], ["Sn", "1d", 0.5, 0, 0.5]], "relaxed_in": "r²SCAN", "starting_structure": "a calculated one from the Alexandria database"}, "values": {"plasma_frequency_eV": 6.06, "rms_fermi_velocity_1e5_m_per_s": 9.13, "resistivity_times_mean_free_path_1e-16_ohm_m2": 13.1, "lowest_plasma_frequency_eV": 5.65, "highest_plasma_frequency_eV": 6.54, "resistivity_times_mean_free_path_along_best_axis_1e-16_ohm_m2": 11.7, "resistivity_times_mean_free_path_along_worst_axis_1e-16_ohm_m2": 15.4}, "ground_state": {"method": "r²SCAN", "program": "dft", "energy_above_hull_meV_per_atom": 70, "magnetic_order": "none"}, "notes_on_the_results": {"notes": ["The plasma frequency is 6.54 eV along b, 5.96 along c and 5.65 along a, with a root mean square of 6.06. On their own k-mesh, these sums have 0.43 states per eV and atom at the Fermi level.", "The resistivity times λ is 11.7 × 10⁻¹⁶ Ω m² along b, 12.8 along c and 15.4 along a, with a harmonic mean of 13.1."]}, "run_times": {"this_property": ["r²SCAN single point with band energies, 5 runs (4 atoms, 432 k-points): from 12 s (bands at 128 k-points) to 16 s (bands at 320 k-points) on 4 vCPUs (AMD EPYC), summing to 69 s.", "r²SCAN single point with band energies, 2 runs (4 atoms, 432 k-points): 7 s (bands at 840 k-points) and 15 s (bands at 2,210 k-points) on 16 vCPUs (AMD EPYC).", "BoltzTraP2, band interpolation and Boltzmann transport, 4 runs (4 atoms, 3 bands): from 6 s (128 irreducible k-points) to 30 s (2,210 irreducible k-points) on 4 vCPUs (AMD EPYC), summing to 51 s.", "Together these used 14 vCPU-minutes."]}}